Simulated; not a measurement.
{"formula": "NaC6O2Br4", "space_group": "P2_1/c", "property": "Bader charges", "method": {"name": "r²SCAN+rVV10, with Bader's analysis of the density", "program": "our DFT code", "known_error": "In our tests on over 100 crystals, our DFT code's and VASP's mean charges of an element differed by 0.01 e in the median, and by about 0.3 e at most, in perchlorates, where our DFT code's match a calculation with all the electrons."}, "notes": ["Sites are numbered by element in the order of the structure's list, and are given only where an element's atoms differ by 0.05 e or more.", "A Bader charge is not an oxidation state: in a salt it's usually smaller, and in an alloy it also counts how the atoms share the space.", "Our own script averages the atoms' charges, and gives any maximum of the density on a bond between two like atoms of a non-metal or metalloid to those atoms.", "The remaining notes are on the crystal's structure and ground state.", "r²SCAN+rVV10 can choose the wrong magnetic order, or give one to a crystal that really has none."], "caution": "The crystal's structure or ground state is in some doubt; see the notes after the results.", "structure": {"cell": {"a": 8.131, "b": 3.673, "c": 16.388, "beta": 111.8}, "sites": [["Na", "2a", 0, 0, 0], ["C", "4e", 0.3118, 0.0057, 0.4835], ["C", "4e", 0.3796, 0.6337, 0.9194], ["C", "4e", 0.4429, 0.1415, 0.5646], ["O", "4e", 0.1492, 0.0063, 0.4699], ["Br", "4e", 0.2072, 0.706, 0.3131], ["Br", "4e", 0.3537, 0.183, 0.1479]], "relaxed_in": "r²SCAN+rVV10", "starting_structure": "a measured one from the Crystallography Open Database"}, "values": {"mean_charges_e": {"Na": 0.9, "C": 0.28, "O": -1.24, "Br": -0.02}, "charges_of_unlike_sites_e": {"C1": 0.96, "C2": -0.07, "C3": -0.07}, "mean_basin_volumes_Å3": {"Na": 9.3, "C": 8.4, "O": 17.3, "Br": 32.7}}, "ground_state": {"method": "r²SCAN+rVV10", "program": "our DFT code", "energy_above_hull_meV_per_atom": 324, "magnetic_order": "antiferromagnetic"}, "notes_on_the_results": {"notes": ["The remaining notes are on the crystal's structure and ground state.", "Where a spin is spread over several atoms, as here, the gap in r²SCAN+rVV10 was typically about half of HSE06's in our tests."]}, "run_times": {"this_property": ["Our DFT code, r²SCAN+rVV10 single point with Bader charges (52 atoms, 50 k-points, spin-polarised): 3.5 min on 16 vCPUs (AMD EPYC)."]}}